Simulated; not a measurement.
{"title": "GeH₃C₄H₉(g) → GeH₂C₄H₉* + H*, at the two atoms of one dimer (bare Ge and bare Ge) on otherwise H-covered Ge(001)-2×1", "sort": "dissociative adsorption", "process": "epitaxy on Ge from the vapour, or its doping, pretreatment or contamination", "equation": "GeH₃C₄H₉(g) → GeH₂C₄H₉* + H*", "surface": "H-covered Ge(001)-2×1: rows of dimers, eight to a cell. Each dangling bond bears H, except at the reacting site. The site is the two atoms of one dimer (Ge and Ge), which are bare. What it costs to uncover a site isn't counted. In the equation, * marks a group on the surface.", "molecules": ["isobutylgermane"], "series": [{"series": "dissociative adsorption, as the reaction changes (crystal: Ge; face: (001)-2×1; cover of the other sites: H; at the two atoms of one dimer (bare Ge and bare Ge))", "what_changes": "the reaction", "here": "GeH₃C₄H₉(g) → GeH₂C₄H₉* + H*"}, {"series": "dissociative adsorption, as the crystal changes (reaction: GeH₃C₄H₉(g) → GeH₂C₄H₉* + H*; face: (001)-2×1; cover of the other sites: H; site: the two atoms of one dimer)", "what_changes": "the crystal", "here": "Ge, at the two atoms of one dimer (bare Ge and bare Ge)"}, {"series": "dissociative adsorption, as the cover of the other sites changes (reaction: GeH₃C₄H₉(g) → GeH₂C₄H₉* + H*; crystal: Ge; face: (001)-2×1; at the two atoms of one dimer (bare Ge and bare Ge))", "what_changes": "the cover of the other sites", "here": "H"}, {"series": "dissociative adsorption, as the face changes (reaction: GeH₃C₄H₉(g) → GeH₂C₄H₉* + H*; crystal: Ge; cover of the other sites: H)", "what_changes": "the face", "here": "(001)-2×1, at the two atoms of one dimer (bare Ge and bare Ge)"}], "method": {"slab": "The slab has 7 atomic layers, and was built at the bulk's r²SCAN+rVV10 lattice constants. Its lowest two layers are held, as is the underside's ending of H. The top's reconstruction and cover were chosen, and weren't tested against others. For this record DFT relaxed all but the 64 held atoms of the slab's 158 (Ge₁₁₂H₄₆), in a periodic cell of 16.00 by 16.00 Å at 90° (2.56 nm²) that is 30 Å high.", "dft": "Plane-wave PAW DFT in our DFT code, with a cutoff of 510 eV (around which the plane waves fade out), the single k-point (0.25, 0.25), Gaussian smearing of 0.02 eV and a dipole correction. Each gas is one molecule in a box, at the same cutoff. Structures were converged on r²SCAN+rVV10's own forces, to 0.03 eV/Å unless a doubt says otherwise, by our optimiser, in which a learned potential only chooses the next point. Each energy is then a single point with a search for lower electronic states, magnetic ones included. The values in HSE06-D3(BJ), rev-vdW-DF2 and RPBE are such single points on r²SCAN+rVV10's structures, and not those methods' own minima or saddles. RPBE has no dispersion term, so can put a state that dispersion binds, as it does a large adsorbed molecule, far too high.", "search": "Paths were searched with the potential PET-MAD (PET-MAD-S 1.6, learned from r²SCAN without spin), with D3(BJ) added. From 2 choices of reacting atoms it relaxed 112 poses with the bonds half made, tried to climb from 21 of them to saddles, and drove the bonds from 10 other starts, and found 6 paths, repeats included. 4 of the lowest paths were then tried in DFT. The record gives one that runs downhill from the gas if there is one, and otherwise the lowest, preferring those without side reactions. Each saddle has a negative curvature in DFT, and was followed down on both sides. A lower path, or another reaction altogether, may exist. Any barrier between the gas and the path's start wasn't searched for in DFT.", "clusters": "A value “on a cluster” is the slab's in HSE06-D3(BJ), plus the named method's less HSE06-D3(BJ)'s on C4H24Ge10, which is cut from each structure around the reacting atoms, with H on its 12 cut bonds. A gas is its own cluster. Those runs are our DFT code's, all-electron and scalar-relativistic, with the functionals in x2c-TZVPPall with added diffuse functions, and with no counterpoise correction. Whatever the cluster leaves out, such as most of a molecule's binding by dispersion, stays the hybrid's. As a test of the cut, the change from r²SCAN+rVV10 to HSE06-D3(BJ) in the barrier differs by 0.00 eV between cluster and slab, or 0% of that value.", "zero_point_terms": "They are harmonic, from the vibrations of 13 atoms at and around the reacting bonds, with all the others held. Each is for r²SCAN+rVV10's own states, and needn't suit a method whose value is between others. None is given for a value whose free molecule isn't wholly among those atoms.", "warnings": "The optimiser's points go through the program's interface for dynamics, which can warn of a trajectory's energy whenever the search jumps to an unrelated structure. A real change of electronic state at a given structure shows against its single point, and is then listed as a doubt."}, "known_errors": ["This sort of step missed our check against measurements. Against 3 measured activation energies of hydrides' and HCl's sticking on Si(001) and Ge(001), with zero-point terms added and the lowest of our mechanisms for each, r²SCAN+rVV10 was off by 0.33 eV on average (98% of their mean size), and too low in each. On the same structures the error was 0.26 eV (77%) in HSE06-D3(BJ), 0.21 eV (62%) in rev-vdW-DF2, 0.19 eV (57%) in RPBE. An apparent activation energy of sticking is only a rough measure of the saddle's energy from the gas.", "In 94 random steps of this kind, a second search with two to four times the tries found a path more than 0.1 eV lower, or one with no barrier, in 6, where barriers averaged 1.0 eV. Six slower ones hadn't ended, and neither search can find a mechanism that wasn't among its routes.", "On our structures, mostly of non-metals, VASP's single points repeated 133 of r²SCAN+rVV10's barriers to 0.008 eV on average (1% of their mean size), and 159 reaction energies to 0.012 eV (1%). A finer k-mesh moved such values by under 0.01 eV on average (under 1%), and by 0.17 eV at most.", "Energies are electronic ones, extrapolated to no smearing, with no zero-point, thermal or entropy terms and no spin–orbit coupling. They hold for this slab and coverage, and the slab's size wasn't varied for this case."], "reacting_bonds": {"site_and_mechanism": "GeH₂C₄H₉ goes to a surface Ge atom and H to the other", "bonds_to_form": ["Ge159–Ge12", "H173–Ge11"], "bonds_to_break": ["Ge159–H173"]}, "outcome": "One saddle was found on the path.", "values": [{"quantity": "barrier", "definition": "The energy of the saddle less that of the path's start.", "eV": {"r²SCAN+rVV10": 0.48, "HSE06-D3(BJ)": 0.51, "rev-vdW-DF2": 0.55, "RPBE": 0.58, "ωB97M-V on a cluster": 0.65}, "agreement": "The slab's 3 methods with dispersion span 0.07 eV, or 15% of r²SCAN+rVV10's value.", "zero_point_term_to_add_eV": {"r²SCAN+rVV10": -0.04}}, {"quantity": "saddle's energy from the gas", "definition": "The energy of the saddle less that of the reactants apart. It's negative where the saddle lies below the gas's level.", "eV": {"r²SCAN+rVV10": -0.12, "HSE06-D3(BJ)": -0.23, "rev-vdW-DF2": 0.0, "RPBE": 0.65, "ωB97M-V on a cluster": -0.01}, "agreement": "The slab's 3 methods with dispersion span 0.23 eV, or 192% of r²SCAN+rVV10's value. RPBE, without dispersion, has the opposite sign to r²SCAN+rVV10."}, {"quantity": "reverse barrier", "definition": "The energy of the saddle less that of the path's end.", "eV": {"r²SCAN+rVV10": 1.89, "HSE06-D3(BJ)": 1.94, "rev-vdW-DF2": 1.62, "RPBE": 1.57, "ωB97M-V on a cluster": 2.13}, "agreement": "The slab's 3 methods with dispersion span 0.32 eV, or 17% of r²SCAN+rVV10's value.", "zero_point_term_to_add_eV": {"r²SCAN+rVV10": -0.06}}, {"quantity": "largest rise", "definition": "Each method's own largest rise from one state to a later one, between the reactants and the products, among the states that it calculated. In r²SCAN+rVV10 it's from the path's start to the saddle.", "eV": {"r²SCAN+rVV10": 0.48, "HSE06-D3(BJ)": 0.51, "rev-vdW-DF2": 0.55, "RPBE": 0.65, "ωB97M-V on a cluster": 0.65}, "agreement": "The slab's 3 methods with dispersion span 0.07 eV, or 15% of r²SCAN+rVV10's value.", "zero_point_term_to_add_eV": {"r²SCAN+rVV10": -0.04}}, {"quantity": "adsorption energy", "definition": "The energy of the path's start less that of the reactants apart. It's negative where the gas binds, before it reacts. Only places near the reacting sites were searched.", "eV": {"r²SCAN+rVV10": -0.61, "HSE06-D3(BJ)": -0.73, "rev-vdW-DF2": -0.55, "RPBE": 0.07, "ωB97M-V on a cluster": -0.67}, "agreement": "The slab's 3 methods with dispersion agree on the sign, and span 0.18 eV, or 30% of r²SCAN+rVV10's value. RPBE, without dispersion, has the opposite sign to r²SCAN+rVV10."}, {"quantity": "reaction energy", "definition": "The energy of the path's end less that of the reactants apart. It's negative where the step releases energy. The product is the minimum in which this path ends, and may not be the lowest.", "eV": {"r²SCAN+rVV10": -2.01, "HSE06-D3(BJ)": -2.17, "rev-vdW-DF2": -1.62, "RPBE": -0.92, "ωB97M-V on a cluster": -2.15}, "agreement": "The slab's 3 methods with dispersion agree on the sign, and span 0.55 eV, or 27% of r²SCAN+rVV10's value. RPBE, without dispersion, has the same sign as r²SCAN+rVV10."}, {"quantity": "reaction energy to the lowest product found", "definition": "The same equation's energy, to the lowest product of a separate search over sites and conformers, which a learned potential proposed and DFT relaxed. No path to that product was calculated. This case's series take this value. Its route or site, before it relaxed: GeH₂C₄H₉ goes to a surface Ge atom and H to the other. In it Ge11 is bonded to Ge159, Ge27, Ge23 and Ge12; Ge12 is bonded to H173, Ge28, Ge24 and Ge11; Ge159 is bonded to H175, H174, C160 and Ge11; H173 is bonded to Ge12.", "eV": {"r²SCAN+rVV10": -2.06, "HSE06-D3(BJ)": -2.21, "rev-vdW-DF2": -1.67, "RPBE": -0.96}, "agreement": "The slab's 3 methods with dispersion agree on the sign, and span 0.54 eV, or 26% of r²SCAN+rVV10's value. RPBE, without dispersion, has the same sign as r²SCAN+rVV10."}], "rate_constants": {"about": "log₁₀ of rates in s⁻¹ over one saddle at one site, by harmonic transition-state theory. Each takes its method's energies, and r²SCAN+rVV10's quantum vibrations of the atoms that the zero-point terms cover, with those under 50 cm⁻¹ raised to that. The spread is that of the methods with dispersion. It isn't the whole error, since tunnelling, other paths, anharmonic motion and the other atoms' entropy are left out. None is given where a barrier is too low for the theory, or from a molecule that the method binds by under 3kT. They haven't been checked against measurements, and aren't rates of growth or etching.", "tables": [{"of": "From the path's start over the saddle. The molecule can desorb instead, so this doesn't rank gases by how readily they react.", "rates": [{"celsius": 300, "log10_per_second": {"r²SCAN+rVV10": 8.2, "HSE06-D3(BJ)": 8.0, "rev-vdW-DF2": 7.6, "RPBE": null, "ωB97M-V on a cluster": 6.7}, "spread_in_decades": 1.5}, {"celsius": 400, "log10_per_second": {"r²SCAN+rVV10": 8.8, "HSE06-D3(BJ)": 8.6, "rev-vdW-DF2": 8.3, "RPBE": null, "ωB97M-V on a cluster": 7.5}, "spread_in_decades": 1.3}, {"celsius": 500, "log10_per_second": {"r²SCAN+rVV10": 9.2, "HSE06-D3(BJ)": 9.1, "rev-vdW-DF2": 8.8, "RPBE": null, "ωB97M-V on a cluster": 8.1}, "spread_in_decades": 1.1}]}, {"of": "Backwards from the path's end over the saddle.", "rates": [{"celsius": 300, "log10_per_second": {"r²SCAN+rVV10": -3.2, "HSE06-D3(BJ)": -3.7, "rev-vdW-DF2": -0.9, "RPBE": -0.5, "ωB97M-V on a cluster": -5.4}, "spread_in_decades": 4.5}, {"celsius": 400, "log10_per_second": {"r²SCAN+rVV10": -0.8, "HSE06-D3(BJ)": -1.2, "rev-vdW-DF2": 1.2, "RPBE": 1.5, "ωB97M-V on a cluster": -2.7}, "spread_in_decades": 3.9}, {"celsius": 500, "log10_per_second": {"r²SCAN+rVV10": 1.0, "HSE06-D3(BJ)": 0.6, "rev-vdW-DF2": 2.7, "RPBE": 3.0, "ωB97M-V on a cluster": -0.6}, "spread_in_decades": 3.3}]}]}, "states": {"about": "All of these are r²SCAN+rVV10's, unless a key names another method. An atom's number is its place in the cell, and a bonded neighbour is any atom within about 1.3 times the sum of the covalent radii, which at a saddle can be a mere contact. Energies count from the surface before the step, with any arriving gas far away. An imaginary wavenumber is from DFT's curvature along a direction that the optimiser's model gave, so its size is a lower limit. Stiff vibrations are the harmonic ones above 1300 cm⁻¹, of the atoms around the reacting bonds alone. Bader's charges are left out where their basins were doubtful, and on a slab with covalent bonds between like atoms, where their signs can mislead. Löwdin's are on another scale, and are too positive by the electrons that their orbitals miss, as their mean shows. A slab's gap and edges are those of the whole thin slab at its k-points, surface states and underside included, so they aren't the material's own. Those points omit Γ, so they can overstate even the slab's gap, and serve only to compare states. Where a molecule has no bound empty level, its LUMO is a state of its box. The dipole is the whole cell's, and is positive where its positive end is on top.", "in_order": [{"state": "the surface before the step", "is": "a minimum", "bonded_neighbours_Å": {"Ge11": "Ge23 2.44, Ge27 2.44, Ge12 2.50", "Ge12": "Ge11 2.50, Ge28 2.52, Ge24 2.52"}, "loewdin_charges_e": {"Ge11": 0.21, "Ge12": -0.1, "mean of all atoms": 0.03}, "gap_eV": {"r²SCAN+rVV10": 1.12, "HSE06-D3(BJ)": 1.5}, "band_edges_from_the_vacuum_eV": {"r²SCAN+rVV10": {"highest_filled": -5.08, "lowest_empty": -3.97}, "HSE06-D3(BJ)": {"highest_filled": -5.24, "lowest_empty": -3.74}}, "dipole_e_Å": 0.15}, {"state": "the arriving gas", "is": "a molecule of GeC₄H₁₂", "lengths_Å": {"Ge159–H173": 1.53}, "stiff_vibrations_per_cm": [1446, 2127, 2136, 2138, 3015, 3064], "bonded_neighbours_Å": {"Ge159": "H175 1.53, H173 1.53, H174 1.53, C160 1.96", "H173": "Ge159 1.53"}, "loewdin_charges_e": {"Ge159": 0.52, "H173": -0.05, "mean of all atoms": 0.03}, "homo_lumo_gap_eV": {"r²SCAN+rVV10": 7.05, "HSE06-D3(BJ)": 7.29}}, {"state": "the path's start", "is": "a minimum", "energy_eV": -0.61, "lengths_Å": {"Ge159–Ge12": 4.24, "H173–Ge11": 1.89, "Ge159–H173": 1.6}, "stiff_vibrations_per_cm": [1434, 1794, 2137, 2170, 3007, 3062], "bonded_neighbours_Å": {"Ge11": "H173 1.89, Ge23 2.45, Ge27 2.46, Ge12 2.55", "Ge12": "Ge24 2.52, Ge28 2.52, Ge11 2.55", "Ge159": "H174 1.52, H175 1.53, H173 1.60, C160 1.95", "H173": "Ge159 1.60, Ge11 1.89"}, "loewdin_charges_e": {"Ge11": 0.19, "Ge12": -0.15, "Ge159": 0.63, "H173": -0.08, "mean of all atoms": 0.03}, "gap_eV": {"r²SCAN+rVV10": 1.48, "HSE06-D3(BJ)": 1.88}, "dipole_e_Å": 0.68}, {"state": "the saddle", "is": "a saddle", "energy_eV": -0.12, "lengths_Å": {"Ge159–Ge12": 3.0, "H173–Ge11": 1.68, "Ge159–H173": 1.81}, "angles_deg": {"H173–Ge159–Ge12": 73, "Ge159–H173–Ge11": 128}, "imaginary_wavenumber_per_cm": 145, "stiff_vibrations_per_cm": [1423, 1521, 2025, 2124, 2985, 3055], "bonded_neighbours_Å": {"Ge11": "H173 1.68, Ge27 2.45, Ge23 2.45, Ge12 2.51", "Ge12": "Ge24 2.49, Ge28 2.49, Ge11 2.51, Ge159 3.00", "Ge159": "H174 1.53, H175 1.55, H173 1.81, C160 1.96, Ge12 3.00", "H173": "Ge11 1.68, Ge159 1.81"}, "loewdin_charges_e": {"Ge11": 0.15, "Ge12": -0.17, "Ge159": 0.59, "H173": -0.05, "mean of all atoms": 0.03}, "gap_eV": {"r²SCAN+rVV10": 1.46, "HSE06-D3(BJ)": 1.83}, "dipole_e_Å": 0.54}, {"state": "the path's end", "is": "a minimum", "energy_eV": -2.01, "lengths_Å": {"Ge159–Ge12": 2.43, "H173–Ge11": 1.54, "Ge159–H173": 4.05}, "stiff_vibrations_per_cm": [1440, 2042, 2082, 2095, 3016, 3062], "bonded_neighbours_Å": {"Ge11": "H173 1.54, Ge27 2.45, Ge23 2.45, Ge12 2.50", "Ge12": "Ge159 2.43, Ge28 2.45, Ge24 2.46, Ge11 2.50", "Ge159": "H175 1.53, H174 1.53, C160 1.97, Ge12 2.43", "H173": "Ge11 1.54"}, "loewdin_charges_e": {"Ge11": 0.1, "Ge12": -0.01, "Ge159": 0.43, "H173": -0.02, "mean of all atoms": 0.03}, "gap_eV": {"r²SCAN+rVV10": 1.77, "HSE06-D3(BJ)": 2.17}, "dipole_e_Å": 0.34}]}, "structures": {"about": "Positions in Å of the reacting groups and the atoms that hold them, with the vacuum along +z. The slab is periodic in its plane, so two bonded atoms may be printed a cell apart. The minima and saddles are r²SCAN+rVV10's.", "the path's start": "Ge11 9.02 8.00 15.07; Ge12 11.48 7.99 15.76; Ge23 8.11 5.97 14.05; Ge24 11.88 6.11 14.13; Ge27 8.10 10.03 14.05; Ge28 11.88 9.88 14.14; Ge159 8.05 7.71 18.23; C160 8.39 9.40 19.13; C161 9.76 10.03 18.88; C162 9.79 11.45 19.46; H163 10.76 11.92 19.28; H164 9.02 12.08 19.02; H165 9.63 11.42 20.54; C166 10.89 9.19 19.47; H167 11.85 9.67 19.30; H168 10.76 9.09 20.56; H169 10.93 8.19 19.04; H170 9.92 10.11 17.80; H171 7.59 10.08 18.80; H172 8.23 9.24 20.20; H173 8.02 8.04 16.67; H174 9.09 6.62 18.40; H175 6.64 7.17 18.48", "the saddle": "Ge11 8.92 8.00 15.13; Ge12 11.39 8.00 15.59; Ge23 8.09 5.96 14.06; Ge24 11.90 6.07 14.10; Ge27 8.10 10.04 14.06; Ge28 11.90 9.92 14.10; Ge159 9.81 7.89 18.14; C160 10.88 9.33 18.93; C161 12.38 9.39 18.66; C162 12.99 10.58 19.40; H163 14.05 10.68 19.17; H164 12.50 11.52 19.13; H165 12.89 10.45 20.48; C166 13.08 8.09 19.03; H167 14.16 8.17 18.87; H168 12.92 7.86 20.09; H169 12.72 7.25 18.43; H170 12.52 9.56 17.58; H171 10.39 10.26 18.65; H172 10.69 9.18 20.00; H173 8.62 8.05 16.78; H174 10.27 6.43 18.19; H175 8.48 7.94 18.94", "the path's end": "Ge11 8.78 8.00 15.34; Ge12 11.28 8.00 15.38; Ge23 8.12 6.00 14.08; Ge24 11.88 6.02 14.06; Ge27 8.12 10.00 14.07; Ge28 11.89 9.99 14.07; Ge159 12.18 7.77 17.62; C160 12.44 9.45 18.60; C161 13.79 10.15 18.38; C162 13.76 11.56 18.96; H163 14.71 12.07 18.80; H164 12.97 12.17 18.51; H165 13.57 11.52 20.04; C166 14.93 9.36 19.01; H167 15.89 9.83 18.80; H168 14.81 9.34 20.10; H169 14.98 8.33 18.66; H170 13.98 10.22 17.30; H171 11.62 10.11 18.31; H172 12.31 9.23 19.66; H173 8.23 8.00 16.78; H174 13.50 6.99 17.47; H175 11.21 6.86 18.38"}, "run_times": ["relaxations with the learned potential PET-MAD and D3(BJ) (158 atoms): 27 s on 8 vCPUs (Intel Xeon).", "search for the step's paths with the learned potential PET-MAD and D3(BJ) (175 atoms): 3,457 s on 16 vCPUs (AMD EPYC).", "r²SCAN+rVV10 relaxation in our DFT code, with the learned potential PET-MAD choosing the steps, 7 runs (158 to 175 atoms): 123 to 1,239 s each on 16 vCPUs (AMD EPYC, Intel Xeon).", "r²SCAN+rVV10 single point in our DFT code, with a search for lower electronic states, 10 runs (158 to 175 atoms): 317 to 912 s each on 16 vCPUs (AMD EPYC, Intel Xeon).", "r²SCAN+rVV10 relaxation of a molecule in our DFT code, with the learned potential PET-MAD choosing the steps (17 atoms): 28 s on 8 vCPUs (AMD EPYC).", "r²SCAN+rVV10 single point of a molecule in our DFT code, with a search for lower electronic states (17 atoms): 31 s on 8 vCPUs (AMD EPYC).", "r²SCAN+rVV10 search for saddles and their ends in our DFT code, with the learned potential PET-MAD choosing the steps (175 atoms): 7,366 s on 16 vCPUs (Intel Xeon).", "search for the lowest product with the learned potential PET-MAD and D3(BJ) (175 atoms): 568 s on 16 vCPUs (AMD EPYC).", "rev-vdW-DF2 single point in our DFT code, with a search for lower electronic states, 2 runs (158 to 175 atoms): 218 s each on 16 vCPUs (AMD EPYC).", "RPBE single point in our DFT code, with a search for lower electronic states, 2 runs (158 to 175 atoms): 180 to 509 s each on 16 vCPUs (AMD EPYC, AMD EPYC 9755).", "HSE06-D3(BJ) single point in our DFT code, with a search for lower electronic states, 2 runs (158 to 175 atoms): 42 to 47 s each on one H100.", "ωB97M-V single point in our DFT code, with a search for lower electronic states (175 atoms): 152 s on one H100.", "rev-vdW-DF2 single point of a molecule in our DFT code, with a search for lower electronic states (17 atoms): 20 s on 8 vCPUs (AMD EPYC).", "RPBE single point of a molecule in our DFT code, with a search for lower electronic states (17 atoms): 12 s on 8 vCPUs (AMD EPYC).", "HSE06-D3(BJ) single point of a molecule in our DFT code, with a search for lower electronic states (17 atoms): 27 s on 8 vCPUs (AMD EPYC).", "rev-vdW-DF2 single points on 3 structures in our DFT code, with a search for lower electronic states (175 atoms): 1,514 s on 16 vCPUs (Intel Xeon).", "RPBE single points on 3 structures in our DFT code, with a search for lower electronic states (175 atoms): 652 s on 16 vCPUs (AMD EPYC).", "HSE06-D3(BJ) single points on 3 structures in our DFT code, with a search for lower electronic states (175 atoms): 136 s on one H100.", "r²SCAN+rVV10 force constants by finite differences in our DFT code, 4 runs (158 to 175 atoms): 1,082 to 3,960 s each on 16 vCPUs (AMD EPYC, Intel Xeon 6975P-C).", "r²SCAN+rVV10 force constants by finite differences in our DFT code (17 atoms): 189 s on 8 vCPUs (AMD EPYC).", "single points of a molecule or a capped cluster in HSE06-D3(BJ), ωB97M-V, r²SCAN+rVV10, in a triple-zeta basis, in our DFT code, 2 runs (17 to 21 atoms): 7 to 40 s each on 8 vCPUs (AMD EPYC).", "single points of a molecule or a capped cluster in HSE06-D3(BJ), ωB97M-V, r²SCAN+rVV10, in a triple-zeta basis, in our DFT code, 3 runs (38 atoms): 53 to 84 s each on 16 vCPUs (AMD EPYC, Intel Xeon 6975P-C)."]}